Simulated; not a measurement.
{"material": "amorphous Ni₄₅P₂₃Si₁₈Cu₁₄", "family": "amorphous metals", "design": {"base": "Ni", "second": "Cu", "second_percent": 14, "third": "P", "third_percent": 23, "fourth": "Si", "fourth_percent": 18}, "nominal_atomic_percent": {"Cu": 14.0, "Ni": 45.0, "P": 23.0, "Si": 18.0}, "method": "One cell of this glass, which learned potentials quenched from the melt and DFT then relaxed. One cell's values scatter about the glass's. So fast a quench leaves more disorder than a real glass has, and the composition may really crystallise or unmix. VASP then calculated the cells in r²SCAN at one k-point, without spin. A cell counts as relaxed if no force is over 0.15 eV/Å. A learned potential proposes how the ions follow a strain, and directions in which it slides are pinned. That can leave one cell's modulus a fifth too high. The moduli are Voigt's averages, an upper bound. Neighbours are counted within the mean of their solid-angle shells (but within 0.4 Å of the sum of their covalent radii for a pair of B or P with B, Si, P or Ge), and their means are over the atoms. The mean bond length averages each kind of bond's median. The formation energy is from the elements' crystals and molecules, whose runs had their own cutoff and k-meshes, with no correction.", "check_against_measurements": {"summary": "Against measurements on amorphous metals, this method's mean error, and its root-mean-square error in a change, were: density 3% high and 9% (31 cases); Young's modulus 9% low and 17% (58 cases, and 2 with no value). Over amorphous materials of all sorts, they were 1% high and 2% for 50 bond lengths, and 1% high and 13% for 53 coordination numbers. No formation energy or thermal conductivity was compared. Magnetisations were compared almost only for alloys rich in Fe, Co and Ni. The spins start parallel, so a dilute alloy can keep a moment here and really be no ferromagnet, as Co₄₅Y₅₅ did, with 0.12 T.", "properties": {"density": {"bar": "missed, with an error in a change of 9%, against a bar of 5.5% and 80% for predicting no change", "least_change_taken_as_resolved": "10%"}, "Young's modulus": {"bar": "missed, with an error in a change of 17% (20% among films), against a bar of 11% and 81% for predicting no change", "least_change_taken_as_resolved": "22%"}}}, "caution": "Some of these results are doubtful; see the notes after them.", "atoms_in_the_cell": {"Cu": 14, "Ni": 44, "P": 22, "Si": 18}, "density_g_per_cm3": 6.415, "mean_coordination": 9.694, "mean_bond_length_angstrom": 2.449, "formation_energy_ev_per_atom": -0.271, "failures": ["It gave no elastic constants. The learned potential, which proposes the ions' moves, kept sliding into other minima."], "structure_from_the_learned_potential": {"cubic_cell_side_angstrom": 10.627, "positions_angstrom": {"Cu": [[3.339, 6.178, 3.125], [10.53, 6.064, 3.376], [6.308, 3.154, 1.187], [6.736, 5.635, 1.452], [0.575, 6.296, 10.312], [4.34, 6.583, 0.598], [1.581, 4.525, 2.183], [5.59, 0.232, 7.849], [0.256, 1.848, 5.032], [3.01, 3.945, 4.122], [8.555, 6.607, 10.616], [9.288, 0.106, 6.099], [5.667, 4.864, 8.212], [6.194, 4.344, 3.453]], "Ni": [[8.873, 4.224, 1.045], [2.46, 2.207, 7.976], [0.813, 1.638, 0.679], [3.887, 7.845, 4.922], [1.804, 6.667, 8.078], [0.097, 8.649, 2.62], [1.372, 3.863, 6.28], [6.436, 6.957, 6.375], [7.641, 0.909, 2.255], [1.859, 4.396, 9.119], [7.899, 5.907, 8.273], [3.261, 10.419, 5.866], [0.303, 8.622, 7.258], [6.435, 2.699, 6.779], [1.76, 10.627, 3.85], [3.535, 10.474, 1.998], [3.786, 3.937, 6.852], [10.085, 3.299, 3.094], [10.142, 0.742, 2.648], [5.935, 10.068, 1.121], [3.604, 8.074, 9.21], [8.201, 3.666, 4.852], [9.654, 4.474, 9.343], [4.664, 8.234, 2.491], [6.443, 1.791, 4.282], [9.322, 0.452, 10.183], [8.764, 7.768, 6.893], [4.882, 5.395, 5.22], [5.78, 9.392, 5.813], [8.009, 9.025, 10.529], [1.388, 8.406, 4.979], [0.385, 6.265, 5.937], [4.385, 4.12, 10.307], [4.161, 6.691, 7.213], [6.72, 9.28, 3.406], [1.894, 10.344, 7.972], [8.207, 7.225, 3.166], [4.854, 1.477, 10.586], [3.473, 2.669, 1.754], [3.895, 1.533, 3.953], [7.932, 0.887, 8.045], [2.439, 10.249, 10.403], [7.912, 2.539, 10.026], [9.405, 4.547, 6.855]], "P": [[10.385, 4.37, 4.951], [4.178, 8.953, 0.447], [1.284, 10.314, 1.685], [0.602, 0.992, 9.199], [8.678, 2.849, 7.983], [7.172, 4.888, 6.4], [1.351, 6.849, 1.801], [9.216, 2.081, 1.161], [5.435, 8.503, 7.874], [3.607, 5.794, 9.119], [8.658, 1.54, 4.183], [7.277, 4.666, 10.023], [5.395, 1.32, 2.242], [4.462, 4.645, 1.862], [0.477, 3.895, 0.25], [3.683, 0.591, 8.835], [7.003, 0.569, 6.096], [8.408, 4.991, 3.047], [0.94, 10.398, 5.934], [4.999, 3.164, 5.13], [7.401, 7.934, 8.709], [7.609, 8.299, 5.115]], "Si": [[10.137, 8.356, 0.388], [4.536, 9.982, 4.038], [2.657, 2.562, 10.274], [1.621, 2.154, 2.998], [1.221, 8.546, 9.349], [10.2, 6.368, 8.078], [2.66, 2.064, 5.732], [9.876, 7.855, 4.783], [6.913, 0.43, 10.006], [4.841, 2.638, 8.494], [2.707, 8.415, 6.877], [2.503, 8.47, 3.051], [2.626, 5.912, 5.649], [6.727, 7.926, 1.423], [5.928, 6.93, 3.952], [8.648, 9.5, 2.122], [9.138, 9.59, 8.391], [0.32, 3.026, 8.078]]}}, "structure_relaxed_by_dft": {"cubic_cell_side_angstrom": 10.645, "positions_angstrom": {"Cu": [[3.339, 6.15, 3.139], [10.625, 6.1, 3.424], [6.313, 3.125, 1.503], [6.79, 5.626, 1.392], [0.549, 6.457, 10.317], [4.499, 6.583, 0.453], [1.733, 4.699, 1.94], [5.459, 0.115, 7.657], [0.358, 1.915, 4.876], [2.806, 3.86, 4.08], [8.613, 6.68, 10.61], [9.277, 0.147, 6.153], [5.672, 4.88, 8.193], [6.299, 4.544, 3.618]], "Ni": [[8.66, 4.019, 1.017], [2.27, 2.298, 8.184], [0.535, 1.511, 0.621], [3.843, 7.834, 4.925], [1.8, 6.648, 8.131], [0.078, 8.755, 2.671], [1.468, 3.855, 6.226], [6.436, 6.764, 6.334], [7.576, 0.815, 2.482], [1.823, 4.437, 9.74], [7.944, 5.955, 8.225], [3.29, 10.333, 5.777], [0.323, 8.678, 7.268], [6.295, 2.68, 6.674], [1.715, 0.015, 3.768], [3.541, 10.392, 1.99], [3.876, 3.743, 7.055], [10.27, 3.499, 2.89], [10.061, 0.81, 2.721], [5.983, 10.051, 1.099], [3.603, 8.081, 9.214], [8.384, 3.681, 4.824], [9.627, 4.591, 9.468], [4.649, 8.142, 2.423], [6.446, 2.012, 4.286], [9.252, 0.719, 9.786], [8.788, 7.846, 6.81], [4.658, 5.371, 5.239], [5.885, 9.283, 5.74], [8.085, 9.117, 10.48], [1.403, 8.481, 5.009], [0.373, 6.309, 5.969], [4.257, 4.052, 10.342], [4.162, 6.69, 7.257], [6.696, 9.086, 3.34], [2.017, 10.44, 7.905], [8.293, 7.184, 3.061], [4.89, 1.519, 0.15], [3.633, 2.81, 1.898], [3.865, 1.484, 4.002], [7.727, 1.057, 7.934], [2.46, 10.366, 10.383], [7.592, 2.534, 10.001], [9.512, 4.448, 6.913]], "P": [[10.505, 4.377, 4.921], [4.21, 8.987, 0.394], [1.246, 10.351, 1.648], [0.702, 0.971, 9.166], [9.042, 2.683, 8.282], [7.315, 4.721, 6.449], [1.298, 6.969, 1.798], [8.962, 1.833, 1.087], [5.459, 8.441, 7.827], [3.579, 5.74, 9.136], [8.645, 1.49, 4.318], [7.313, 4.736, 9.953], [5.397, 1.216, 2.366], [4.579, 4.775, 1.808], [0.209, 3.771, 0.529], [3.782, 0.871, 8.924], [6.966, 0.576, 5.946], [8.496, 4.971, 2.986], [0.965, 10.477, 5.919], [4.842, 3.213, 5.112], [7.452, 8.012, 8.638], [7.611, 8.086, 5.02]], "Si": [[10.2, 8.47, 0.406], [4.583, 9.91, 3.997], [2.57, 2.399, 10.577], [1.609, 2.111, 2.735], [1.253, 8.669, 9.328], [10.188, 6.415, 8.092], [2.744, 1.958, 5.951], [9.923, 7.897, 4.749], [6.799, 0.327, 9.869], [5.546, 2.541, 8.801], [2.694, 8.421, 6.932], [2.503, 8.485, 3.06], [2.567, 5.939, 5.761], [6.785, 7.914, 1.332], [5.805, 6.88, 4.012], [8.631, 9.515, 2.114], [9.145, 9.654, 8.322], [0.489, 3.507, 8.202]]}}, "notes_on_the_results": {"known_limit": "This method's moduli of metallic glasses are probably too high for r²SCAN, because DFT's stresses are taken along the ions' moves that a learned potential proposes. "}, "run_times": ["melt and quench on the learned potential PET-MAD-S 1.6 (with VASP's single points, to correct its pressure), 6 runs (98 to 102 atoms): 5,217 to 8,043 s each on 4 vCPUs (AMD EPYC, Intel Xeon).", "r²SCAN relaxation in VASP, 6 runs (98 to 102 atoms): 601 to 2,592 s each on 16 vCPUs (AMD EPYC, Intel Xeon).", "r²SCAN elastic constants in VASP, 5 runs (98 to 102 atoms): 1,009 to 2,809 s each on 16 vCPUs (AMD EPYC, Intel Xeon).", "r²SCAN elastic constants in VASP, with no result: 475 s on 16 vCPUs (AMD EPYC)."]}